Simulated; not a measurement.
{"reaction": "SeH(OSiMe3) → SeH + OSiMe3", "what": "Loss of OSiMe3 from hydrido(trimethylsiloxo)selenium as a radical, in the gas", "ligands": {"OSiMe3": "trimethylsiloxo"}, "about": "Each species is calculated as one uncharged molecule in vacuum, in its lowest form found, whatever its form in a real solid, liquid or vapour. Molecules are chosen to fill series, and some have never been made.", "series": ["Loss of OSiMe3 from MH(OSiMe3) as a radical, in the gas", "Loss of X from SeHX as a radical, in the gas", "Loss of OSiMe3 from Se(OSiMe3)Z as a radical, in the gas"], "method": {"program": "The DFT code, in Gaussian basis sets, with all electrons and scalar relativity (X2C).", "structures": "Shapes, conformers and spins were searched with the learned potential OrbMol-v2. The lowest few of each spin were then relaxed in PBE0-D3(BJ), which also gave the harmonic vibrations. That used x2c-TZVPPall on C and H, and the energies' basis on other atoms.", "energies": "Single points on those structures, each with a search for lower electronic states, in x2c-TZVPPall (quadruple zeta from K on) with added diffuse functions, and with no counterpoise correction. Open shells are unrestricted, and so is a singlet where that lowers it. Each species has the spin that is lowest in ωB97M-V, which is the main method. ωB97M(2) is a double hybrid.", "CCSD(T)": "On restricted Hartree–Fock orbitals, in x2c-TZVPPall, plus MP2's change on going to x2c-QZVPPall with added diffuse functions. Hf to Hg instead have cc-pwCVTZ-PP and cc-pwCVQZ-PP, with core potentials. The valence is correlated, with any shells just under it, and the rest is frozen. It isn't extrapolated to a complete basis.", "thermal_terms": "An ideal gas at 1 bar, of rigid rotors with PBE0-D3(BJ)'s unscaled harmonic vibrations. The entropy of modes under about 100 cm⁻¹ is damped by Grimme's formula. Only one conformer counts, so entropies and free energies of floppy molecules are rough. All the methods share these terms, and the spin–orbit shift.", "charges_and_bond_orders": "Intrinsic charges and spin populations come from the DFT code's own form of intrinsic atomic orbitals, and bond orders are Wiberg–Mayer indices in similar orbitals.", "spin_orbit_coupling": "Only degenerate radicals' first-order lowering is counted, from their PBE0 orbitals, or for a free atom from the DFT code's built-in PBE atom."}, "check_against_measurements": "This reaction counts as unchecked, as the check had too few cases like it. On 36 measured main-group bond enthalpies (nearly all to H, halogens or alkyls, and none of them to Ga or In), ωB97M-V is off by a mean of 10 kJ/mol (3.1%), and passes the marks that were set beforehand.", "check_of_the_search": "Of 139 random reactions that were searched again, with 2.5 times the effort and other random starts, 0 of 263 species and 2 of 32 saddles came out over 4 kJ/mol lower. The largest fall in a barrier was 41 kJ/mol (13%). The reaction enthalpies moved by a mean of 0.1 kJ/mol (0.04%). That leaves out 1 whose repeat hadn't ended.", "products_less_reactants": {"enthalpy_at_298_K_kJ_per_mol": {"ωB97M-V": 258.7, "PBE0-D3(BJ)": 254.3, "r²SCAN-D4": 245.4, "ωB97M(2)": 270.1, "CCSD(T)": 265.4}, "agreement": "The 5 values agree on its sign. They span 25 kJ/mol, or 10% of ωB97M-V's.", "its_parts_kJ_per_mol": {"ωB97M-V electronic energy": 278.6, "spin–orbit shift": -11.3, "PBE0-D3(BJ) zero-point energy": -12.2, "heating to 298 K": 3.6}, "PBE0-D3(BJ)_entropy_at_298_K_J_per_mol_K": 147, "ωB97M-V_Gibbs_energy_at_1_bar_kJ_per_mol": {"298 K": 215, "500 K": 184, "700 K": 154}, "D3(BJ)_dispersion's_part_of_PBE0's_value_kJ_per_mol": 10.3}, "the_broken_bond_in_PBE0-D3(BJ)": {"ligand": "OSiMe3", "distances_Å": {"Se–O": 1.792}, "bond_order": 0.88, "relaxed_force_constant_N_per_m": 357, "ligand's_intrinsic_charge_e": -0.34, "ligand's_Bader_charge_e": -0.48, "electronic_energy_to_part_the_unrelaxed_fragments_kJ_per_mol": 275, "their_relaxation_afterwards_kJ_per_mol": {"the rest": 0, "the ligand": -1}}, "ceilings_on_the_rate": {"method": "A rough ceiling, as no path was searched: the equilibrium constant, times the rate at which the two products would rejoin if every collision of hard spheres 5 Å across did so, and at most kT/h. A barrier to rejoining, a change of spin or the need to line up makes the real rate lower, perhaps by powers of ten. It's the forward rate alone, in the high-pressure limit, so a small molecule at a reactor's pressure can be far slower, and a surface far faster. The rates aren't checked against measurements, and an error of 10 kJ/mol changes one 8-fold at 300 °C. The methods share their entropies, whose error can be tenfold too, and isn't in the spread.", "200 °C": {"log10_of_the_rate_per_s": {"ωB97M-V": -11.0, "PBE0-D3(BJ)": -10.5, "r²SCAN-D4": -9.5, "ωB97M(2)": -12.3, "CCSD(T)": -11.8}, "spread_across_methods_in_powers_of_ten": 2.7, "in_ωB97M-V": {"set_by": "the products' parting", "ΔH_kJ_per_mol": 258, "log10_of_the_prefactor_of_exp(−ΔH/RT)_per_s": 17.5}}, "300 °C": {"log10_of_the_rate_per_s": {"ωB97M-V": -6.0, "PBE0-D3(BJ)": -5.6, "r²SCAN-D4": -4.8, "ωB97M(2)": -7.1, "CCSD(T)": -6.7}, "spread_across_methods_in_powers_of_ten": 2.3, "in_ωB97M-V": {"set_by": "the products' parting", "ΔH_kJ_per_mol": 258, "log10_of_the_prefactor_of_exp(−ΔH/RT)_per_s": 17.5}}, "400 °C": {"log10_of_the_rate_per_s": {"ωB97M-V": -2.5, "PBE0-D3(BJ)": -2.2, "r²SCAN-D4": -1.5, "ωB97M(2)": -3.4, "CCSD(T)": -3.1}, "spread_across_methods_in_powers_of_ten": 1.9, "in_ωB97M-V": {"set_by": "the products' parting", "ΔH_kJ_per_mol": 257, "log10_of_the_prefactor_of_exp(−ΔH/RT)_per_s": 17.4}}}, "species": [{"species": "SeH(OSiMe3)", "name": "hydrido(trimethylsiloxo)selenium", "formula": "C3H10OSeSi", "spin": "singlet", "starts_relaxed": {"by the learned potential": 32, "by DFT, until clearly higher": 1}, "in_PBE0-D3(BJ)": {"bonds_to_the_centre": [{"ligand": "H", "count": 1, "distances_Å": {"Se–H": 1.475}, "bond_order": 0.96, "relaxed_force_constant_N_per_m": 328, "ligand's_intrinsic_charge_e": 0.06}, {"ligand": "OSiMe3", "count": 1, "distances_Å": {"Se–O": 1.792}, "bond_order": 0.88, "relaxed_force_constant_N_per_m": 357, "ligand's_intrinsic_charge_e": -0.34}], "angles_degrees": {"H–Se–O": [97]}, "centre's_charge_e": {"intrinsic": 0.28, "Bader": 0.59}, "dipole_moment_D": 1.34, "highest_filled_level_eV": -6.54, "orbital_gap_eV": 5.4, "zero_point_energy_kJ_per_mol": 322.2, "entropy_at_298_K_J_per_mol_K": 425, "strongest_harmonic_infrared_bands_[cm⁻¹,km/mol]": [[822, 47], [861, 303], [920, 267], [1274, 128], [3131, 30]], "atoms_Å": "Se 0.000 0.000 0.000; H 0.604 1.299 -0.353; C -2.444 2.699 0.005; Si -2.834 0.922 -0.408; C -4.057 0.803 -1.806; C -3.441 0.020 1.108; O -1.465 0.167 -1.018; H -2.053 3.229 -0.866; H -3.346 3.220 0.337; H -1.707 2.769 0.807; H -4.249 -0.240 -2.067; H -5.008 1.264 -1.527; H -3.682 1.311 -2.697; H -2.695 0.043 1.905; H -4.354 0.483 1.490; H -3.663 -1.024 0.879"}}, {"species": "SeH", "name": "selenium monohydride", "formula": "HSe", "spin": "doublet", "⟨S²⟩_in_ωB97M-V": 0.753, "starts_relaxed": {"by the learned potential": 8, "by DFT, until clearly higher": 1}, "in_PBE0-D3(BJ)": {"bonds_to_the_centre": [{"ligand": "H", "count": 1, "distances_Å": {"Se–H": 1.468}, "bond_order": 0.99, "relaxed_force_constant_N_per_m": 346, "ligand's_intrinsic_charge_e": 0.09}], "centre's_charge_e": {"intrinsic": -0.09, "Bader": 0.09}, "centre's_intrinsic_spin_population": 1.02, "dipole_moment_D": 0.48, "highest_filled_level_eV": -6.99, "orbital_gap_eV": 2.6, "zero_point_energy_kJ_per_mol": 14.5, "entropy_at_298_K_J_per_mol_K": 205, "strongest_harmonic_infrared_bands_[cm⁻¹,km/mol]": [[2429, 10]], "atoms_Å": "Se 0.000 0.000 0.000; H -0.220 0.365 1.405"}}, {"species": "OSiMe3", "name": "trimethylsiloxyl radical", "formula": "C3H9OSi", "smiles": "C[Si](C)(C)[O]", "spin": "doublet", "⟨S²⟩_in_ωB97M-V": 0.754}], "run_times": ["search over shapes, conformers and spins, with the learned potential OrbMol-v2, 3 runs (2 to 16 atoms): 12 to 61 s each on 4 vCPUs (AMD EPYC).", "PBE0-D3(BJ) relaxations and vibrations, in the DFT code (16 atoms): 109 s on 8 vCPUs (AMD EPYC).", "single points in four functionals, with PBE0's charges and bond orders, in the DFT code (16 atoms): 138 s on 8 vCPUs (AMD EPYC).", "PBE0-D3(BJ) relaxations and vibrations, in the DFT code, 2 runs (2 to 14 atoms): 8 to 65 s each on 4 vCPUs (AMD EPYC).", "single points in four functionals, with PBE0's charges and bond orders, in the DFT code, 2 runs (2 to 14 atoms): 10 to 90 s each on 4 vCPUs (AMD EPYC).", "CCSD(T) in a triple-zeta basis, and MP2 in a quadruple-zeta one, in the DFT code, 2 runs (14 to 16 atoms): 137 to 172 s each on 16 vCPUs (AMD EPYC).", "CCSD(T) in a triple-zeta basis, and MP2 in a quadruple-zeta one, in the DFT code (2 atoms): 4 s on 4 vCPUs (AMD EPYC).", "PBE0-D3(BJ) single points of the two unrelaxed fragments, in the DFT code (14 atoms): 18 s on 4 vCPUs (AMD EPYC)."]}